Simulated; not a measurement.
{"formula": "WCrAl2", "space_group": "P4mm", "property": "magnetic ground state among collinear orders", "method": {"name": "r²SCAN", "program": "dft", "known_error": "On metals of V to Ni other than oxides and halides in our tests, it told rightly whether a magnet has a net moment or is an antiferromagnet in 82 of 96, made strong magnets' net moments 14% too large on average, and gave moments to 13 of 22 that have no magnetic order. Its competing phases and elements may have used any of our builds. Put on one zero, their energies agreed within 0.13 meV per atom in nine of ten, but about one magnetic run in fifty ended in another state."}, "notes": ["The values leave out spin–orbit coupling.", "r²SCAN puts the magnetic metals Cr, Fe and Co too low in energy beside many of their compounds, so one that has been made can seem unstable, most of all where that element is among its competing phases."], "values": {"magnetic_order": "none", "kind_of_order_is_decided_in_this_method": true, "net_moment_μB_per_formula_unit": 0.0}, "structure": {"cell": {"a": 3.11, "c": 5.838}, "sites": [["W", "1a", 0, 0, 0], ["Cr", "1b", 0.5, 0.5, 0.2225], ["Al", "1a", 0, 0, 0.4665], ["Al", "1b", 0.5, 0.5, 0.733]], "relaxed_in": "r²SCAN", "starting_structure": "a calculated one from the Alexandria database"}, "ground_state": {"method": "r²SCAN", "program": "dft", "energy_above_hull_meV_per_atom": 132}, "notes_on_the_results": {"notes": ["No lower state came from starting with parallel or opposed spins."]}}